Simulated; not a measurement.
{"formula": "Ti2FeIr2CuAl2", "space_group": "P-4m2", "property": "magnetocrystalline anisotropy and orbital moments", "method": {"name": "r²SCAN with spin–orbit coupling, in the projected form, by second variation, summed by tetrahedra", "program": "dft", "known_error": "On 20 ferromagnetic metals in our tests, given their measured structures and orders, it had the measured easy direction for 16 and the anisotropy constant within a factor of two for 10, but another order can reverse its sign. r²SCAN has no unique form for spins that can tilt. On 60 random magnets with small cells, in the DFT code but with smearing, older PAW data and coarser k-meshes, the spin–orbit part in its multicollinear form, which we trust less, differed from the projected form's by a median of 21%, and had the other sign for 6. In the projected form, second variation came within 10% of self-consistent runs for 56 of the 58 of those that had both."}, "notes": ["In the calculated order, spins are opposed in all of the Fe–Fe pairs at 4.25 Å and in none at 6.01 Å. The real crystal's pattern can be another.", "With so heavy an element, second variation can be a third off a self-consistent result.", "The anisotropy is for 0 K, and includes the dipolar energy. We haven't tested the orbital moments against measurements.", "An element's sites are numbered as they come in the structure.", "The remaining notes are on the crystal's structure and ground state.", "r²SCAN puts the magnetic metals Cr, Fe and Co too low in energy beside many of their compounds, so one that has been made can seem unstable, most of all where that element is among its competing phases.", "r²SCAN can give a metal moments that are too large, or that the real one lacks, and can choose the wrong order."], "structure": {"cell": {"a": 4.251, "c": 6.061}, "sites": [["Ti", "2g", 0, 0.5, 0.2428], ["Fe", "1a", 0, 0, 0], ["Ir", "1b", 0.5, 0.5, 0], ["Ir", "1d", 0, 0, 0.5], ["Cu", "1c", 0.5, 0.5, 0.5], ["Al", "2g", 0, 0.5, 0.7508]], "relaxed_in": "r²SCAN", "starting_structure": "a calculated one from the Open Quantum Materials Database"}, "values": {"anisotropy_constant_MJ_per_m3": 1.55, "anisotropy_energy_meV_per_magnetic_atom": 1.1, "easy_axis": "c", "direction_is_clear_of_the_k_point_error": true, "orbital_moments_μB": {"spins along c": {"Fe": 0.047, "Ir2": 0.01}, "spins along a": {"Fe": 0.041, "Ir2": 0.012}}}, "ground_state": {"method": "r²SCAN", "program": "dft", "energy_above_hull_meV_per_atom": 2, "magnetic_order": "antiferromagnetic"}, "notes_on_the_results": {"notes": ["Spin–orbit coupling is added to the collinear state by second variation. In r²SCAN the spin moments within atomic spheres are Fe ±1.86, Ir2 ±0.07 μB.", "The easy axis is c. Spins at right angles to it, along a, cost 1.06 meV per magnetic atom more, so K = 1.55 MJ/m³, to within about 0.06 from the k-points and how they are summed.", "In meV per magnetic atom, the energy along a less that along c is made of +1.05 from spin–orbit coupling in second variation with smearing, +0.00 from removing the smearing and +0.00 from the dipolar fields between the atoms (without a sample's shape). Half the change in each element's spin–orbit energy is Ti +0.00, Fe +0.03, Ir +0.94, Cu +0.00, Al +0.00. That splits what two elements cause together equally between them, and would add up to the first part if second order were exact.", "Orbital moments are means over a site's atoms, projected on orthogonalised (Löwdin) atomic orbitals, in second variation, and positive where parallel to the atom's spin.", "The dipolar part is summed over the spin density of the run without spin–orbit coupling. It leaves out each atom's field on itself, taking an atom to be all the points that lie nearest to it.", "In its projected form, r²SCAN sees the spin density only along the direction that is being tested, so a tilt of the spins away from that direction has no exchange field.", "The finest k-mesh has 1,728 points. The directions' energies are summed on it by tetrahedra, which have no smearing but converge more slowly with the k-mesh. The density, the spin and orbital moments and the elements' shares have a Gaussian smearing of 0.1 eV. The PAW data and the cutoff, of 627 eV, are the defaults of the DFT code."]}, "run_times": {"this_property": ["r²SCAN single point (16 atoms, 216 k-points, spin-polarised): 62 s on 4 vCPUs (Intel Xeon).", "NumPy and SciPy, dipolar sum over the spin density: 11 s on 4 vCPUs (Intel Xeon).", "r²SCAN single point with force-theorem magnetic anisotropy, continued from the converged state (16 atoms, 216 k-points, 1,728-point k-mesh for the non-self-consistent bands, spin-polarised): 9.8 min on 4 vCPUs (Intel Xeon).", "Together these used 44 vCPU-minutes."]}}